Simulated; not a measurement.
{"formula": "CaWO4", "space_group": "I4_1/a", "property": "the band gap in LAK, TASK, mTASK or HLE17, semilocal stand-ins for a hybrid", "method": {"name": "a meta-GGA made for gaps, starting from the crystal as relaxed in r²SCAN", "program": "VASP 6.6.1", "settings": {"functional": "TASK"}, "run_in": "TASK", "in_general": "Each meta-GGA is self-consistent on the ground state's structure and magnetic order, without spin–orbit coupling. In our tests against measured gaps, mean errors for s–p semiconductors and wide-gap insulators were: TASK +0.1 and −0.5 eV, mTASK +0.4 and +0.5, LAK −0.2 and −2.4, HLE17 −0.3 and −1.7, and r²SCAN −0.6 and −2.5. All were low for oxides with empty d shells, and TASK averaged −0.7 in oxides and fluorides. VASP gives the levels, and our own scripts find the band edges. Any check in GPAW calls Libxc through a wrapper of our own for LAK and HLE17, and makes some of its PAW files afresh."}, "values": {"band_gap_in_TASK_in_eV": 5.13, "excess_of_the_least_direct_gap_over_the_band_gap_in_TASK_in_eV": 0}, "structure": {"origin_choice": 2, "cell": {"a": 5.241, "c": 11.345}, "sites": [["Ca", "4a", 0, 0.25, 0.125], ["W", "4b", 0, 0.25, 0.625], ["O", "16f", 0.1539, 0.0086, 0.7109]], "relaxed_in": "r²SCAN", "starting_structure": "a measured one from the Crystallography Open Database"}, "notes_on_the_results": {"notes": ["Band gap in TASK, by VASP, on the structure that r²SCAN gave: 5.13 eV, direct, at Γ.", "Band gap in r²SCAN itself, by our DFT code in the ground state: 4.60 eV, direct, at Γ."]}, "run_times": {"this_calculation": ["VASP, TASK ground state and band-edge search (12 atoms, 75 k-points): 2.7 min on 16 vCPUs (AMD EPYC)."]}}